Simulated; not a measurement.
{"step": "SiHBr2* → SiBr2* + H*", "face": "W(110)", "about": "Part of a network of reactions for the thermal atomic layer deposition of W on itself. The slab was cut from the crystal at rev-vdW-DF2's lattice (a = 3.172 Å), and is 6.7 Å thick, with its lowest 50% of atoms held. In rev-vdW-DF2's tests of this slab with Cl, CO and an adatom, a finer k-mesh than the energies' moved an energy of adsorption by up to 0.04 eV (2.1%), a wider cell (where the site was the same) by 0.010 eV (0.5%), and more held layers by 0.02 eV (0.8%), where the percentages are of those energies' mean size.", "method": "Plane-wave PAW DFT in our DFT code. rev-vdW-DF2 made the structures and vibrations, from starts that learned potentials proposed, and r²SCAN+rVV10, optB88-vdW and RPBE are single points on those structures. optB88-vdW is close kin to rev-vdW-DF2, so their agreement shows little, and RPBE has no dispersion, so it binds large fragments too weakly. A star marks what is adsorbed. Each fragment is alone in its cell on a clean face, where a film that grows is crowded and rough. Energies are electronic, with no zero-point energy unless they say so. The slab is W64, with its lowest 32 atoms held, in a cell of 1.14 nm² by 25 Å, with a dipole correction. Its k-mesh is 3×3 for structures and 3×3 for energies, which are extrapolated from a Gaussian smearing of 0.2 eV. Each energy had a search for lower electronic states. rev-vdW-DF2's also tested for a magnet, and the other methods have spin only where it found one. Wavenumbers are with the slab held still, so by the reduced mass the stretch of a bond to one of its atoms is too low, by up to about half where that atom is much the lighter. Reactants and products are each at their lowest found, and apart, from runs that aren't among those timed here. Atoms count as bonded within 1.22 times the sum of their covalent radii plus 0.1 Å, and hollows of different stacking aren't told apart.", "search": "The learned potential PET-MAD began 18 scans and 40 guesses with the bonds half made, and refined the lowest, which it also tried at 24 other places. Another learned potential climbed from 32 copies of the lowest tops. DFT tried 2 of the lowest paths, and a lower one may exist. Moves between sites and conformers are taken to be faster than the step. One calculator jumped between all these structures, which is the likely cause of any warning on its trajectory's energy.", "known_errors": ["Against 15 barriers of small molecules on Ru, Rh, Ir and NiAl, derived from measurements (three are those of functionals that match molecular beams, one of them RPBE), the mean absolute error was 0.41 eV (46% of the mean size) in rev-vdW-DF2, 0.50 (55%) in r²SCAN+rVV10, 0.35 (39%) in optB88-vdW and 0.16 (18%) in RPBE. On average rev-vdW-DF2 put the 7 from the gas 0.56 eV (77%) too low, the 5 splittings on the surface 0.29 eV (31%) too low and the 3 recombinations 0.28 eV (22%) too high. In rev-vdW-DF2, 29 differences between them of over 0.2 eV (0.87 on average) were 58% off, and 86% had the right sign. So rev-vdW-DF2 missed our pass mark (0.2 eV and 25%, with differences under 50% off and 85% right in sign). RPBE met it. Trends between faces are barely tested. No measured case had a halogen, a precursor or a large ligand, or was on Mo or a silicide.", "A random 162 steps were searched again on PET-MAD alone, about three times as hard and from another seed. In rev-vdW-DF2 its top was over 0.1 eV lower (about 14% of a typical barrier) in 24, and that much higher in 11. Only 10 of the lower ones were converged saddles that lead to the products, and those were at most 0.5 eV lower.", "As a test of the program alone, VASP made r²SCAN+rVV10 single points on the same structures for 1099 steps of smaller fragments without spin. Its barriers differed from our DFT code's by a mean 0.004 eV (0.6% of their mean size), and by at most 0.03."], "outcome": "The top is a saddle that was converged on DFT's forces, with a negative curvature along its mode. DFT relaxations from its two sides gave the structures before and after it. Those could stop at 0.05 eV/Å, so either may be a shelf and no true minimum.", "top_above_the_reactants_eV": {"rev-vdW-DF2": 0.12, "r²SCAN+rVV10": 0.12, "optB88-vdW": 0.13, "RPBE": 0.12, "range": "0.01 eV, 8% of their mean size (0.01 eV without RPBE)"}, "rates": {"about": "By transition-state theory, at kT/h over the highest in free energy of the top and the two sides, with no tunnelling, diffusion or count of equivalent paths. Where two fragments meet, a constant is per site, and is to be multiplied by both coverages. The adsorbate's atoms vibrate harmonically on a rigid slab, with imaginary modes and those under 50 cm⁻¹ raised to that, which understates the entropy of what is loosely bound.", "°C": [200, 300, 400], "forward": {"rev-vdW-DF2_zero_point_change_to_the_top_eV": -0.07, "rev-vdW-DF2_prefactor_over_the_top_at_300_°C_per_s": "1.6e+13", "log10_rate_constant_per_s": {"rev-vdW-DF2": [12.7, 12.8, 13.0], "r²SCAN+rVV10": [12.7, 12.8, 13.0], "optB88-vdW": [12.5, 12.7, 12.8], "RPBE": [12.6, 12.8, 12.9], "range": [0.2, 0.1, 0.2], "range_without_RPBE": [0.2, 0.1, 0.2]}}}, "in_rev-vdW-DF2": {"apart": {"SiHBr2*": "Si to 2 W; H to 1 W; Br to 1 W", "H*": "H to 3 W"}, "along_the_path": {"before": {"eV_against_the_top_on_the_structures_mesh": -0.12, "parting_Si2–H3_Å": 1.68, "bonded": "Si to 2 W; H to 1 W; Br to 1 W"}, "top": {"eV_against_the_top_on_the_structures_mesh": 0.0, "parting_Si2–H3_Å": 2.15, "bonded": "Si to 3 W; H to 1 W; Br to 1 W"}, "after": {"eV_against_the_top_on_the_structures_mesh": -0.98, "parting_Si2–H3_Å": 3.07, "bonded": "Si to 3 W; H to 2 W; Br to 3 W"}}, "at_the_top": {"bonds_to_the_slab_Å": {"Si2–W(s)": [2.47, 2.52, 3.11], "H3–W(s)": [1.8], "Br4–W(s)": [2.69]}, "own_bonds_Å": {"Br1–Si2": 2.25, "Si2–Br4": 2.47}, "bader_charge_e": -0.65, "bader_charges_e": {"Br1": -0.63, "Si2": 0.83, "H3": -0.32, "Br4": -0.53}, "work_function_eV": {"clean": 5.02, "with_it": 5.11}, "d_band_centre_of_the_bonded_atoms_when_clean_eV": 0.0, "largest_move_of_a_slab_atom_Å": 0.08, "wavenumbers_cm-1": "626i 26 31 42 80 110 146 205 242 302 459 1693", "structure_Å": "Br1 0.00 0.00 4.05; Si2 0.18 -1.03 2.06; H3 -1.90 -0.63 1.71; Br4 -0.07 -3.39 2.74; W(s) -0.34 -3.37 0.07; W(s) -1.28 -0.76 0.03; W(s) 1.56 -0.73 0.03"}}, "notes": ["SiBr2* has no energy, as it relaxed to 2 Br* + Si*.", "Past the top further bonds part, to give SiBr* + Br* + H*, so the path doesn't end at the equation's products, and any backward rate follows only from detailed balance."], "run_times": ["a search for a fragment's poses with the learned potential PET-MAD (68 atoms): 663 s on 16 vCPUs (Intel Xeon).", "a search for a step's saddles with the learned potential PET-MAD (68 atoms): 837 s on 16 vCPUs (AMD EPYC).", "rev-vdW-DF2 search for a saddle and its ends in our DFT code, with the learned potential PET-MAD choosing the steps, 2 runs (68 atoms): 1,543 to 1,618 s each on 16 vCPUs (Intel Xeon).", "rev-vdW-DF2 relaxation of a slab in our DFT code (64 atoms): 78 s on 16 vCPUs (Intel Xeon).", "rev-vdW-DF2 single point on a slab in our DFT code, with a search for lower electronic states, 3 runs (64 to 68 atoms): 122 to 356 s each on 16 vCPUs (AMD EPYC, Intel Xeon).", "r²SCAN+rVV10 single point on a slab in our DFT code, with a search for lower electronic states, 2 runs (64 to 68 atoms): 151 to 240 s each on 16 vCPUs (AMD EPYC, Intel Xeon).", "optB88-vdW single point on a slab in our DFT code, with a search for lower electronic states, 2 runs (64 to 68 atoms): 45 to 214 s each on 16 vCPUs (AMD EPYC, Intel Xeon).", "RPBE single point on a slab in our DFT code, with a search for lower electronic states, 2 runs (64 to 68 atoms): 29 to 49 s each on 16 vCPUs (AMD EPYC, Intel Xeon).", "searches for saddles and their ends with a learned potential, and not DFT (68 atoms): 21 s on one shared H100.", "rev-vdW-DF2 force constants of an adsorbate by finite differences in our DFT code (68 atoms): 464 s on 16 vCPUs (AMD EPYC)."]}